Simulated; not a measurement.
{"formula": "K8Sb2Po", "space_group": "Immm", "property": "relaxed structure and formation energy", "method": {"name": "r²SCAN+rVV10", "program": "our DFT code", "known_error": "On compounds with a large volume per atom in our tests, it missed measured formation enthalpies by 0.06 eV per atom and volumes by 1.7% on average."}, "notes": ["A learned potential took the relaxation's first steps, and DFT finished it. No distortion of lower symmetry was looked for, except any that an order of spins or orbitals brings, so the crystal may be unstable against one.", "The values with spin–orbit coupling rest on a further run, with no atom moved. All the others leave it out. In our tests on six compounds, our DFT code and VASP differed by 0.01 eV per atom on average in the coupling's effect on the formation energy.", "The hull is built from a list of measured and predicted phases of these elements, in the same method. Most of those were relaxed by a learned potential and then loosely by DFT, which in a few left the potential's cell as it was.", "Without spin–orbit coupling, which lowers free atoms of Tl, Pb, Bi and Po, the cohesive energy is too high.", "The density takes Po's mass number as 209.", "A label such as K1 counts that element's sites, in the structure's order.", "Rough estimates, from structures that learned potentials relaxed, put some other structures of this formula higher, and DFT didn't calculate them.", "Nearly all the compounds of Po from which the hull is built are copies of like elements' compounds, so a missing competing phase is likelier than usual.", "Polonium has no stable isotope, so this crystal is radioactive.", "Without spin–orbit coupling, a narrow gap in r²SCAN+rVV10 of a compound of Sb, Te, Hg or Tl can be too wide as well as too narrow."], "values": {"formation_energy_eV_per_atom": -0.694, "energy_above_hull_meV_per_atom": 0, "cohesive_energy_eV_per_atom": 2.1, "band_gap_eV": 0.86, "gap_is_direct": false, "least_direct_gap_eV": 0.87, "density_g_per_cm3": 2.9, "volume_Å3_per_atom": 39.84, "magnetic_order": "none", "formation_energy_with_spin_orbit_eV_per_atom": -0.675, "band_gap_with_spin_orbit_eV": 0.77, "least_direct_gap_with_spin_orbit_eV": 0.8, "dimensions_of_bonding": 3, "is_polar": false, "nearest_neighbours_Å": {"K–K": 3.53, "K–Sb": 3.55, "K–Po": 3.57}, "neighbours": {"K1": "7 K (1 at 3.61, 2 at 3.96 and 4 at 4.03 Å), 2 Sb at 3.67 Å and 2 Po at 3.80 Å", "K2": "8 K (2 at 3.53, 4 at 3.73 and 2 at 3.96 Å), 4 Sb (2 at 3.86 and 2 at 4.22 Å) and 2 Po at 4.30 Å", "K3": "6 K at 3.53 to 4.03 Å, 3 Sb (2 at 3.55 and 1 at 3.67 Å) and 1 Po at 3.57 Å", "Sb": "12 K at 3.55 to 4.22 Å [distorted anticuboctahedron]", "Po": "12 K (4 at 3.57, 4 at 3.80 and 4 at 4.30 Å) [distorted cuboctahedron]"}, "lowest_mixture_of_other_formulas": [{"formula": "K3Sb", "space_group": "P6_3/mmc", "share_of_atoms": 0.727, "formation_energy_eV_per_atom": -0.551, "structure_is_from": "the Materials Project"}, {"formula": "K2Po", "space_group": "Pnma", "share_of_atoms": 0.273, "formation_energy_eV_per_atom": -1.07, "structure_is_by_analogy": true}], "energy_above_that_mixture_meV_per_atom": -2}, "structure": {"cell": {"a": 5.871, "b": 8.445, "c": 17.678}, "sites": [["K", "4g", 0, 0.286, 0], ["K", "4i", 0, 0, 0.1777], ["K", "8l", 0, 0.2317, 0.3437], ["Sb", "4j", 0.5, 0, 0.3196], ["Po", "2b", 0, 0.5, 0.5]], "relaxed_in": "r²SCAN+rVV10", "before_relaxation": {"source": "a guess, made by putting other elements into another crystal's structure, with its cell estimated from like compounds, by learned potentials and a fit to DFT's volumes", "space_group": "Immm", "cell": {"a": 5.969, "b": 8.457, "c": 18.029}, "sites": [["K", "4g", 0, 0.2846, 0], ["K", "4i", 0, 0, 0.18], ["K", "8l", 0, 0.2313, 0.3444], ["Sb", "4j", 0.5, 0, 0.3202], ["Po", "2b", 0, 0.5, 0.5]]}}, "notes_on_the_results": {"notes": ["The formation energy is relative to bcc K, rhombohedral Sb and simple cubic Po.", "The relaxed crystal is itself among the listed phases, one built by analogy with a form of K₈Sb₂Te.", "No moments survive from a start with parallel spins.", "The band gap is indirect, from the zone-boundary point k = (0, 0, 1) to Γ. The least direct gap lies at Γ. Here k is in the reciprocal axes of the conventional cell.", "Spin–orbit coupling changes the gap by at most a third, and on average narrows the direct gaps by under a third of the least one, so the bands are taken not to be inverted by it."]}, "run_times": {"relaxation_and_ground_state": ["The learned potential PET-MAD, first guess at the structure, which DFT may not use (11 atoms): 8 s on 4 vCPUs (AMD EPYC).", "Our DFT code, r²SCAN+rVV10 single point, 2 runs (11 atoms, 24 k-points): 34 s and 80 s (spin-polarised) on 4 vCPUs (Intel Xeon).", "Our DFT code, r²SCAN+rVV10 relaxation, 2 runs (11 atoms): 26 s (120 k-points, 2 steps) and 60 s (48 k-points, 13 steps) on 16 vCPUs.", "Our DFT code, r²SCAN+rVV10 single point with band energies (11 atoms, 48 k-points, bands at 78 k-points): 33 s on 16 vCPUs (Intel Xeon).", "Our DFT code, r²SCAN+rVV10 single point with band energies (11 atoms, 48 k-points, bands at 15 k-points): 50 s on 4 vCPUs (Intel Xeon).", "Our DFT code, r²SCAN+rVV10+SOC single point with band energies, 2 runs (11 atoms, 24 k-points): 26 s (bands at 11 k-points) and 6.8 min (with a search for the band edges over many further k-points) on 16 vCPUs.", "Together these used 2.7 vCPU-hours."]}}